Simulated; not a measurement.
{"formula": "Ba2BiPuO6", "space_group": "C2/m", "property": "relaxed structure and formation energy", "method": {"name": "r²SCAN", "program": "dft", "known_error": "On compounds of Pa to Cm in our tests, with or without rVV10, it missed over 50 measured formation enthalpies by 0.07 to 0.08 eV per atom and 147 volumes by 2.2% on average."}, "notes": ["A learned potential took the relaxation's first steps, and DFT finished it. No distortion of lower symmetry was looked for, except any that an order of spins or orbitals brings, so the crystal may be unstable against one.", "The values with spin–orbit coupling rest on a further run, with no atom moved and the spins started along c. All the others leave it out. With Pa to Cm we haven't tested the coupling's effect on the formation energy against measurement, and it can differ much between functionals and between programs.", "The hull is built from a list of measured and predicted phases of these elements, in the same method. Most of those were relaxed by a learned potential and then loosely by DFT, which in a few left the potential's cell as it was.", "In our tests the cohesive energies of Th to Cm missed by up to 1 eV per atom.", "Without spin–orbit coupling, which lowers free atoms of Tl, Pb, Bi and Po, the cohesive energy is too high.", "The density takes Pu's mass number as 244.", "A label such as O1 counts that element's sites, in the structure's order.", "A partly filled 5f shell has several states in r²SCAN, and a calculation can end in one that is up to 0.1 eV per atom above the lowest, with another gap and another ranking of the magnetic orders.", "The moments on plutonium are the spins alone, without the orbital moment, which opposes the spin and is usually as large or larger. The real moments on plutonium, and their order, may be quite different, or they may vanish.", "Plutonium has no stable isotope, so this crystal is radioactive.", "Its gap is called direct or indirect in the zone of the magnetic cell, which is twice as large as the crystal's primitive cell and folds its bands. r²SCAN puts the filled 5f levels of plutonium too high and the empty ones too low, so the real gap may be much wider than r²SCAN's, as it was by 1.5 to 2 eV in our tests of three dioxides.", "With spin–orbit coupling a gap in r²SCAN is usually too narrow, so it needn't be nearer the real one than the gap without.", "r²SCAN can choose the wrong magnetic order, or give one to a crystal that really has none."], "structure": {"cell": {"a": 10.717, "b": 6.192, "c": 6.259, "beta": 125.49}, "sites": [["Ba", "4i", 0.2497, 0, 0.7407], ["Bi", "2a", 0, 0, 0], ["Pu", "2d", 0, 0.5, 0.5], ["O", "4i", 0.2618, 0, 0.1808], ["O", "8j", 0.0456, 0.2591, 0.307]], "relaxed_in": "r²SCAN", "before_relaxation": {"source": "a calculated one, made by putting other elements into a structure from the Materials Project or the Crystallography Open Database and relaxing it with the learned potential PET-OMat", "space_group": "C2/m", "cell": {"a": 10.828, "b": 6.257, "c": 6.312, "beta": 125.52}, "sites": [["Ba", "4i", 0.2499, 0, 0.7394], ["Bi", "2a", 0, 0, 0], ["Pu", "2d", 0, 0.5, 0.5], ["O", "4i", 0.2636, 0, 0.1834], ["O", "8j", 0.0455, 0.2603, 0.3087]]}}, "values": {"formation_energy_eV_per_atom": -2.704, "energy_above_hull_meV_per_atom": 0, "cohesive_energy_eV_per_atom": 5.37, "band_gap_eV": 1.37, "gap_is_direct": true, "least_direct_gap_eV": 1.37, "density_g_per_cm3": 8.09, "volume_Å3_per_atom": 16.91, "magnetic_order": "antiferromagnetic", "kind_of_order_is_decided_in_this_method": true, "net_moment_μB_per_formula_unit": 0.0, "formation_energy_with_spin_orbit_eV_per_atom": -2.688, "band_gap_with_spin_orbit_eV": 1.22, "dimensions_of_bonding": 3, "is_polar": false, "nearest_neighbours_Å": {"Pu–O": 2.14, "Bi–O": 2.33, "Ba–O": 2.68}, "neighbours": {"Ba": "11 O (5 at 2.68 to 2.81 and 6 at 3.15 to 3.43 Å) [1 more O at 3.58 Å]", "Bi": "6 O (4 at 2.33 and 2 at 2.34 Å) [BiO₆ octahedron]", "Pu": "6 O (2 at 2.14 and 4 at 2.15 Å) [PuO₆ octahedron]", "O1": "1 Pu at 2.14 Å, 1 Bi at 2.34 Å and 3 Ba (1 at 2.68 and 2 at 3.15 Å)", "O2": "1 Pu at 2.15 Å, 1 Bi at 2.33 Å and 4 Ba (2 at 2.80 to 2.81 and 2 at 3.40 to 3.43 Å)"}, "shortest_distances_of_other_pairs_Å": {"Ba–Pu": 3.76, "Ba–Bi": 3.77}, "lowest_mixture_of_other_formulas": [{"formula": "Ba2Bi2O5", "space_group": "P2_1/c", "share_of_atoms": 0.45, "formation_energy_eV_per_atom": -2.091, "structure_is_from": "the Materials Project"}, {"formula": "Ba2PuO5", "space_group": "C2/c", "share_of_atoms": 0.4, "formation_energy_eV_per_atom": -3.04, "structure_is_from": "Alexandria"}, {"formula": "PuO2", "space_group": "Fm-3m", "share_of_atoms": 0.15, "formation_energy_eV_per_atom": -3.581, "structure_is_from": "the Materials Project"}], "energy_above_that_mixture_meV_per_atom": -10}, "notes_on_the_results": {"notes": ["Through its 11 O, Ba shares faces with 4 Ba, 3 Bi and 3 Pu, edges with 2 Ba, 1 Bi and 1 Pu, and corners with 10 Ba. Through its 6 O, Bi shares faces with 6 Ba, edges with 2 Ba, and corners with 6 Pu. Through its 6 O, Pu shares faces with 6 Ba, edges with 2 Ba, and corners with 6 Bi.", "The formation energy is relative to bcc Ba, rhombohedral Bi, distorted δ-Pu (not its usual form, antiferromagnetic in r²SCAN, unlike the real metal) and O₂ molecules.", "Another structure of this formula, one from OQMD in space group I4/m, lies 4 meV per atom above the crystal, which counts as a tie, and has nearly the same volume."]}, "run_times": {"relaxation_and_ground_state": ["r²SCAN single point, 7 runs: from 7 s (10 atoms, 4×4×4 k-mesh, light settings) to 2.3 min (10 atoms, 60 k-points, spin-polarised) on 4 vCPUs (AMD EPYC), summing to 7.6 min.", "r²SCAN single point, 10 runs (spin-polarised): from 29 s (10 atoms, 6×6×6 k-mesh) to 5.0 min (20 atoms, 108 k-points) on 16 vCPUs (AMD EPYC), summing to 21 min.", "r²SCAN relaxation, 3 runs (spin-polarised): from 26 s (10 atoms, 5×5×5 k-mesh, 2 steps) to 5.5 min (20 atoms, 32 k-points, 5 steps) on 16 vCPUs (AMD EPYC), summing to 6.8 min.", "r²SCAN relaxation, with its SCF unconverged (20 atoms, 32 k-points, spin-polarised): 2.1 min on 16 vCPUs (AMD EPYC).", "r²SCAN single point with band energies, 3 runs (20 atoms, spin-polarised): from 92 s (24 k-points, bands at 12 k-points) to 5.8 min (108 k-points, bands at 36 k-points) on 16 vCPUs (AMD EPYC), summing to 12 min.", "r²SCAN+SOC single point with band energies, 2 runs (20 atoms, 24 k-points): 10 min (bands at 12 k-points) and 25 min (with a search for the band edges over many further k-points) on 16 vCPUs (AMD EPYC).", "Together these used 21 vCPU-hours."]}}